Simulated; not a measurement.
{"property": "binding energies and charge levels of a defect pair", "host": "bulk 2H-MoS₂", "formula": "MoS2", "space_group": "P6_3/mmc", "defect": "Ta on a site of Mo next to an interstitial H", "symbol": "Ta_Mo–H_i", "method": "The defects' values and the gaps are calculated by DFT, and not measured. The main ones are the hybrid HSE06's, with r²SCAN's beside them where those were obtained. The program is the DFT code, a plane-wave PAW code, at 420 eV, with one mean-value k-point in each supercell. In every functional the cell is held at the measured lattice, and the host's sites and the distances between them are r²SCAN's. At each charge r²SCAN relaxed many starts in the small cell (sites, bonds made or broken, spins and random moves), and the best of those in the main cell. HSE06 then relaxed the best few at the charges that might be stable, with further starts where a carrier might settle on one atom. Charged cells have Kumagai and Oba's correction (Phys. Rev. B 89, 195205), by our own code, with the static permittivity. Band edges are the perfect crystal's in the same functional, a hybrid's from a coarse mesh plus r²SCAN's change to a fine one, and they aren't shifted to the measured gap. A hybrid's band edges have the atoms where its own relaxed perfect supercell has them. As a check of the size, r²SCAN's lowest structures were relaxed again in the large cell. There is no spin–orbit coupling, dispersion term or vibrational energy. Each run's spin is collinear and fixed. Open shells with no net spin were tried only on dangling bonds in a covalent crystal, or where some moments had turned over by themselves. Holes on separate anions were mostly tried only with parallel spins, so their net spin is undecided.", "known_error": "Against 60 measured levels of pairs, most of them in Si and none a deep one in an oxide, this method's HSE06 missed by 0.09 eV on average and by at most 0.42, so close levels or spins may be in the wrong order, and 14 of the 60 came out metastable or at or beyond a band's edge. Against 18 measured binding energies HSE06 missed by 0.21 eV on average and by at most 0.74, nearly always binding too strongly. Other functionals' values weren't checked against measurements. Levels in wide-gap oxides and nitrides are probably less sure, since they move with the share of exact exchange. The large cell moved about 95% of r²SCAN's levels and bindings by 0.09 eV or less, though it tends to move a layered host's further. Searching 61 defects again, with three times the random moves, found a lower state in HSE06 for 5 of them, by 0.2 to 0.5 eV, and at 7 of 183 stable charges.", "definitions": "The two parts are nearest neighbours of their kinds of site, and an interstitial lies beside its partner or on an atom beside it. A binding energy is the separate parts' energy less the pair's, so it's positive where they attract. At a fixed charge the parts share it in the cheapest way that their counted states allow, which may leave a hole (h⁺) or an electron (e⁻) to the crystal. At a given Fermi level each has its own stable charge, and electrons come and go at that level. A neutral defect is the lowest of its neutral state and its charged ones with their carriers given to the crystal, at the band's edge or self-trapped. Each charge has the lowest sites, shape and spin that were found for it, so a level may join states on unlike sites. Levels are thermodynamic. Stable charges, structures and unlabelled values are HSE06's. A level at or just beyond an edge is of a localised state, and may lie inside the real gap, above all where HSE06's is too narrow. Another functional's values are for the same charges, from its own valence band, and may lie outside its own gap. They're left out where no such state was obtained in it, or its lowest isn't counted. A state isn't counted if a carrier has over 30% of its weight spread on the far half of the atoms, so shallow, hydrogen-like levels are missing, and such a donor or acceptor shows as charged across the gap. Nor is one in which the host breaks down at an extreme charge, by joining its anions with more holes than the parts bring or by further atoms leaving their sites, though most that have a milder charge's shape do count, as do most pairs with v_O at +2. Such states weren't searched in full. A state's energy is its cell's less the perfect cell's, with its electrons exchanged at the valence band's top and no reservoir for its atoms. Its nearest atoms are in Å from its middle. An atom's moment is the spin in its share of the cell, which can be a neighbour's dangling bond's. A small v is a vacancy.", "notes_with_values_in_HSE06_unless_they_name_another_method": [], "band_gap_eV": {"HSE06": 1.33, "r2SCAN": 1.0}, "binding_energies": {"at_fixed_charge": [{"reaction": "Ta_Mo(-1) + H_i(+1) → Ta_Mo–H_i(0)", "binding_eV": {"HSE06": 0.52, "r2SCAN": 0.6, "r2SCAN_in_the_large_cell": 0.58}}], "by_fermi_level_in_HSE06": [{"fermi_level": "the valence band's top", "reaction": "Ta_Mo(-1) + H_i(+1) → Ta_Mo–H_i(0)", "binding_eV": {"HSE06": 0.52}}, {"fermi_level": "mid-gap", "reaction": "Ta_Mo(-1) + H_i(+1) → Ta_Mo–H_i(0)", "binding_eV": {"HSE06": 0.52}}, {"fermi_level": "the conduction band's bottom", "reaction": "Ta_Mo(-1) + H_i(-1) → Ta_Mo–H_i(0) + 2 e⁻", "binding_eV": {"HSE06": -0.08}}], "between_neutral_defects_in_HSE06": {"binding_eV": {"HSE06": 1.43}, "with_their_carriers_in_the_crystal": ["Ta_Mo(-1)"]}}, "stable_charges_in_HSE06": [0], "charge_transition_levels": [], "levels_at_or_just_beyond_an_edge_in_HSE06": [{"transition": "(0/-1)", "above_valence_band_eV": {"HSE06": 1.37, "r2SCAN": 1.11, "r2SCAN_in_the_large_cell": 1.1}, "below_conduction_band_in_HSE06_eV": -0.05}], "parts_alone": {"Ta_Mo": {"stable_charges_in_HSE06": [-1], "charge_transition_levels": []}, "H_i": {"stable_charges_in_HSE06": [1, 0, -1], "charge_transition_levels": [{"transition": "(+1/0)", "above_valence_band_eV": {"HSE06": 0.9, "r2SCAN": 0.66, "r2SCAN_in_the_large_cell": 0.66}, "below_conduction_band_in_HSE06_eV": 0.42}, {"transition": "(0/-1)", "above_valence_band_eV": {"HSE06": 1.15, "r2SCAN": 0.85, "r2SCAN_in_the_large_cell": 0.83}, "below_conduction_band_in_HSE06_eV": 0.18}]}}, "states": [{"method": "HSE06", "charge": 0, "stable_for_fermi_levels_eV": [0.0, 1.33], "net_spin_μB": 0, "structure": "One H lies between the sites, with 2 Mo at 1.83 Å and 1 Ta at 1.93 Å. One Ta lies on a 6-fold site of Mo, with 1 H at 1.93 Å and 6 S at 2.42 to 2.46 Å. Those two atoms are 1.93 Å apart.", "energy_eV": {"HSE06": -4991.164}, "of_which_Kumagai_Oba_correction_eV": 0, "nearest_atoms": ["H 0.00 0.97 0.00", "Ta 0.00 -0.97 0.00", "Mo 1.61 1.83 0.00", "Mo -1.61 1.83 0.00", "S 0.00 2.77 -1.55", "S 0.00 2.77 1.55", "S 0.00 -2.81 1.56", "S 0.00 -2.81 -1.56", "S -1.64 -0.01 -1.57", "S -1.64 -0.01 1.57", "S 1.64 -0.01 -1.57", "S 1.64 -0.01 1.57", "Mo -1.60 -3.70 0.00", "Mo 1.60 -3.70 0.00", "Mo 3.20 -0.95 0.00", "Mo -3.20 -0.95 0.00"], "next_state_found": {"method": "HSE06", "higher_by_eV": {"HSE06": 0.04}, "net_spin_μB": 0, "structure": "One H lies between the sites, with 1 S at 1.36 Å. One Ta lies on a 6-fold site of Mo, with 6 S at 2.42 to 2.44 Å. Those two atoms are 3.48 Å apart."}}, {"method": "HSE06", "charge": -1, "stable_for_fermi_levels_eV": null, "net_spin_μB": 1, "structure": "One H lies between the sites, with 2 Mo at 1.76 to 1.99 Å and 1 Ta at 1.96 Å. One Ta lies on a 6-fold site of Mo, with 1 H at 1.96 Å and 6 S at 2.42 to 2.46 Å. Those two atoms are 1.96 Å apart. Its largest moments, in μB, are 0.56 on Mo and 0.22 on Mo.", "energy_eV": {"HSE06": -4989.79}, "of_which_Kumagai_Oba_correction_eV": 0.115}, {"method": "HSE06", "charge": -2, "stable_for_fermi_levels_eV": null, "net_spin_μB": 0, "structure": "One Ta lies on a 6-fold site of Mo, with 6 S at 2.43 to 2.48 Å and 1 H at 3.09 Å. One H lies between the sites, with 1 S at 1.42 Å. Those two atoms are 3.09 Å apart.", "energy_eV": {"HSE06": -4988.104}, "of_which_Kumagai_Oba_correction_eV": 0.474}], "search": {"charges_tried": [-4, -3, -2, -1, 0, 1, 2], "r2SCAN_relaxations_in_the_small_cell": 412, "r2SCAN_relaxations_in_the_main_cell": 20, "HSE06_relaxations": 8}, "host_crystal": {"lattice": "measured (Physical Review B 65, 0921051, 2002), with the atoms relaxed in r²SCAN", "primitive_cell_Å": ["3.1690 0.0000 0.0000", "-1.5845 2.7444 0.0000", "0.0000 0.0000 12.3240"], "atoms_Å": ["Mo 0.0000 1.8296 3.0810", "Mo 1.5845 0.9148 9.2430", "S 0.0000 1.8296 7.6898", "S 1.5845 0.9148 4.6342", "S 1.5845 0.9148 1.5278", "S 0.0000 1.8296 10.7962"], "static_permittivity_in_r2SCAN_xx_yy_zz": [14.9, 14.9, 6.0], "supercells": {"small": {"atoms": 72, "nearest_image_Å": 11}, "main": {"atoms": 120, "nearest_image_Å": 12.7, "matrix": [[4, 0, 0], [0, -1, -1], [3, 5, 0]], "k_point": [0.23, 0.27, 0.25]}, "large": {"atoms": 240, "nearest_image_Å": 17.6}}}, "run_times": ["search of many r²SCAN relaxations, four at a time, in the small cell, 11 runs (72 to 73 atoms): 702 to 2,072 s each on 16 vCPUs (AMD EPYC).", "r²SCAN relaxation, in the main cell, 21 runs: 52 to 247 s each on 8 vCPUs (AMD EPYC, Intel Xeon).", "HSE06 band edges, in the primitive cell (6 atoms): 14 s on 32 vCPUs (AMD EPYC).", "r²SCAN band edges, in the primitive cell, 2 runs (6 atoms): 10 s each on 32 vCPUs (AMD EPYC).", "HSE06 relaxation, in the main cell, 9 runs: 6 to 18 s each on one H100.", "r²SCAN relaxation, in the large cell: 50 s on 32 vCPUs (AMD EPYC).", "r²SCAN relaxation, in the large cell, 2 runs: 5 to 10 s each on one H100.", "HSE06 band edges, in the primitive cell (6 atoms): 107 s on 16 vCPUs (Intel Xeon)."]}